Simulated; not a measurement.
{"formula": "Pd2CrO6", "space_group": "P-1", "property": "one free layer's structure and bands, and the energy to peel it off the crystal", "method": {"name": "r²SCAN+rVV10, with HSE06 for the gap that is marked so", "program": "dft", "known_error": "Layers with moments or a Hubbard U are all but untested against measurement, and in our tests of r²SCAN+rVV10 on others its exfoliation energies lay within the wide scatter of measurements for three crystals and 35% under the one measurement for a fourth, the gaps of 11 monolayers were on average a fifth narrower than tunnelling spectra give on a substrate (which itself narrows them), and the ionisation energies of three dichalcogenides were within 0.15 eV of the usual values on a substrate, so that with the narrow gaps their affinities came out 0.4 to 0.6 eV too large, while wide-gap BN's ionisation energy was 1.5 eV too small. Those tests were all without HSE06."}, "notes": ["Here k is in the reciprocal vectors of the layer's cell.", "The layer's values leave out spin–orbit coupling.", "The free layer keeps the order of spins that it has within the crystal, and no other was tried.", "The shortest contact between the crystal's layers is O–O.", "The layer was relaxed with about 14 Å of vacuum between its images, keeping its symmetry, and wasn't tested for distortions or unstable vibrations. Its cell is converged to about 0.3% by its stress, with any steps made between relaxations in fixed cells.", "The space group and the ground state are the bulk crystal's, as are the sizes of the errors in the later notes, though their warnings about the method hold for the layer too.", "The remaining notes are on the crystal's structure and ground state.", "The crystal's structure is within 0.1 Å of space group C2/m.", "Without a U, the gap in r²SCAN+rVV10 of a compound with moments on an open d shell can be several times too narrow.", "r²SCAN+rVV10 can choose the wrong magnetic order, or give one to a crystal that really has none."], "caution": "Some of these results are doubtful; see the notes after them.", "values": {"exfoliation_energy_meV_per_Å2": 24.2, "exfoliation_energy_meV_per_atom": 63, "exfoliation_energy_from_a_better_stacking_meV_per_Å2": 24.5, "layer_band_gap_eV": 0.3, "layer_gap_is_direct": false, "layer_least_direct_gap_within_one_spin_eV": 0.45, "layer_valence_top_at": "a point near k = (0.2, −0.14)", "layer_conduction_bottom_at": "a point near k = (0.39, 0.31)", "layer_band_gap_hse06_eV": 1.83, "layer_ionisation_energy_eV": 7.81, "layer_electron_affinity_eV": 7.51, "layer_magnetic_order": "ferromagnetic", "layer_net_moment_μB_per_formula_unit": 2.0, "layer_thickness_between_outermost_nuclei_Å": 1.99, "layer_strain_when_freed_percent": {"least": -0.4, "greatest": -0.3}, "layer_spacing_in_the_crystal_Å": 4.31, "shortest_contact_between_layers_Å": 2.88}, "structure": {"free_layer": {"layer_group_in_its_standard_setting": "p-1", "cell": {"a": 2.971, "b": 7.915, "gamma": 100.38}, "columns": ["element", "x", "y", "height_Å", "moment_within_its_sphere_μB"], "atoms": [["Pd", 0.6688, 0.3303, -0.006, 0.01], ["Pd", 0.3312, 0.6697, 0.006, 0.01], ["Cr", 0.0, 0.0, 0.0, 1.76], ["O", 0.2246, 0.4462, -0.995, 0.03], ["O", 0.8873, 0.7867, -0.97, -0.02], ["O", 0.5599, 0.1022, -0.932, -0.07], ["O", 0.4401, 0.8978, 0.932, -0.07], ["O", 0.1127, 0.2133, 0.97, -0.02], ["O", 0.7754, 0.5538, 0.995, 0.03]], "relaxed_in": "r²SCAN+rVV10"}, "bulk_crystal": {"cell": {"a": 2.981, "b": 5.527, "c": 6.3, "alpha": 95.58, "beta": 103.65, "gamma": 90.69}, "sites": [["Pd", "2i", 0.3386, 0.669, 0.6703], ["Cr", "1a", 0, 0, 0], ["O", "2i", 0.1475, 0.0892, 0.3124], ["O", "2i", 0.1744, 0.5736, 0.3447], ["O", "2i", 0.5022, 0.778, 0.9926]], "relaxed_in": "r²SCAN+rVV10", "starting_structure": "a calculated one from the Alexandria database"}}, "ground_state": {"method": "r²SCAN+rVV10", "program": "dft", "energy_above_hull_meV_per_atom": 127, "magnetic_order": "ferromagnetic", "kind_of_order_is_decided_in_this_method": false}, "notes_on_the_results": {"notes": ["By an estimate from runs of rigid layers, the crystal would gain 0.2 meV/Å² by sliding its layers to another stacking.", "Where the edges lie is less sure than the gap, since other valleys may come close.", "In HSE06, by the DFT code, at the same positions and without spin–orbit coupling, the layer's gap is 1.83 eV. The crystal's gap in HSE06 is 1.55 eV.", "The remaining notes are on the crystal's structure and ground state.", "The magnetic order is undecided, since the lowest states are too close to rank with confidence.", "The gap depends on the order: in r²SCAN+rVV10 and on the same k-points, another state, with opposed spins and no net moment, has a gap that is 0.10 eV wider."]}, "run_times": {"this_property": ["r²SCAN+rVV10 single point, 9 runs (9 atoms, spin-polarised): from 8 s (44 k-points, cell with vacuum) to 21 s (396 k-points) on 16 vCPUs (AMD EPYC), summing to 2.2 min.", "r²SCAN+rVV10 relaxation in a fixed cell, 5 runs (9 atoms, 44 k-points, spin-polarised, cell with vacuum): from 11 s to 15 s (both of those: 4 steps) on 16 vCPUs (AMD EPYC), summing to 63 s.", "r²SCAN+rVV10 single point with band energies, 2 runs (9 atoms, 44 k-points, spin-polarised, cell with vacuum): 26 s (bands at 120 k-points) and 27 s (bands at 174 k-points) on 16 vCPUs (AMD EPYC).", "HSE06 single point with band energies, 2 runs (9 atoms, spin-polarised): 35 s (72 k-points, bands at 9 k-points) and 60 s (24 k-points, bands at 8 k-points, cell with vacuum) on 16 vCPUs (AMD EPYC).", "Together these used 91 vCPU-minutes."]}}